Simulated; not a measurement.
{"property": "core-level binding energies and their shifts (XPS)", "surface": "TiN(111), with a full layer of NH in the places of the next N", "species": "MeSO3H (methanesulfonic acid), after a reaction on the surface. It is split into CH3O3S (with no bond to the surface) and H (bonded to the surface's N). Within the adsorbate 1 O–H bond opened.", "structure_from": "r²SCAN+rVV10 in our DFT code relaxed it, after a search with a learned potential. That search was for the whole adsorbate and met this product on the way, so other products may lie lower, and the barrier to it wasn't calculated. In that functional it lies at -1.34 eV from the clean slab and the free adsorbate.", "series": ["Core levels of the products of the adsorption of MeSO3H on TiN(111), changing how the surface is ended"], "slab": "The slab was cut from the bulk crystal, with 7 atomic layers, of which 4 are Ti. The lowest 3 are held at the bulk's places. A held layer of O covers its back. Here its cell has 48 Ti, 48 N, 16 H, 15 O, C and S in all, on 0.93 nm², which makes 1.08 of the added species per nm². The full, ordered layer is an idealised ending.", "definition": "A binding energy is the energy that takes one electron out of that atom's core shell, with the other electrons relaxed and the nuclei held, as in the main line of an X-ray photoelectron spectrum (XPS). It counts from the Fermi level. For a shift from a gas, the clean face's work function is added. A shift is this line less the other, so that a positive one is a higher binding energy. Its initial-state part is the change in the depth of the shell's Kohn–Sham level without a hole, and its final-state part is the rest, which is negative where the hole is better screened. Satellites, multiplets and vibrations are left out.", "method": "Plane-wave PAW DFT in VASP 6.6.1, in r²SCAN, RPBE and PBEsol, all on that one structure, with a cutoff of 450 eV, real-space projectors, Gaussian smearing of 0.15 eV, a shifted 3×3 mesh, and the Coulomb kernel cut off across the vacuum. The PAW files are Ti_sv, N_GW, H, O, C and S_GW. Each energy is the difference of two self-consistent total energies, with and without the hole (ΔSCF). The hole is spherical and has no spin, and the rest of the core is frozen. The runs have no spin. The electron goes to the Fermi level. Our own classical correction, for a charge and its mirror image with the calculated dipole, takes out the repulsion of the hole's periodic images. Charges are Bader's, from critic2, and count the hole's own. They're only a rough guide to a shift, since a hole makes its atom's basin swell, and the border between two atoms of one element moves easily. So a species' gain of Bader electrons overstates what the hole draws from the slab, most of all where its atom is bonded to the surface. A bond here is a distance within about 0.4 Å of the sum of two covalent radii.", "scale": "The calculation gives only differences, so each functional is made to match one measured line of each element, which no shift depends on: S 2p3/2 at 170.2 eV in H2S gas (as given by Jolly, 1980); O 1s at 539.9 eV in H2O gas (as given by Ozaki et al., 2016); C 1s at 290.84 eV in CH4 gas (as given by Wang and Chong, 2025); N 1s at 405.52 eV in NH3 gas (as given by Jana and Herbert, 2023); Ti 2p3/2 at 453.8 eV from the Fermi level in titanium (as given by the X-Ray Data Booklet).", "known_errors": "Our lab check was on faces of metals, clean and with atoms or small molecules. r²SCAN missed 19 measured shifts of the substrate's own top atoms by 0.07 eV on average, or 20% of their mean size (RPBE by 0.06 eV and PBEsol by 0.06 eV), and by 0.1 at most, and had the right sign in 15 of the 15 of 0.2 eV or more. It missed 34 binding energies by 0.20 eV on average, or 0.05% (RPBE by 0.26 eV and PBEsol by 0.27 eV), and by 0.7 at most. In a change of those from one species or surface to another it missed by 0.29 eV, or 23% of the changes' mean size. That met our own marks. It had no case like this one, with such a species on this sort of substrate, so these values' errors may be larger. The scale of Ti is set in a metallic crystal, and carries over to other materials less well. On such scales r²SCAN's binding energies of gases were off from measurements by -0.1 to +0.1 eV for Sn, -1.2 to -0.3 eV for Ti, -1.1 to -0.3 eV for Cr, +0.3 to +0.4 eV for Fe and +0.2 to +0.9 eV for Co (at most 0.3%), and no other element was tested. A distance between such a line and another element's has that error too, and shifts between like compounds should be surer. On the molecules by which we chose the PAW files, r²SCAN's shifts differed on average from those of all-electron PySCF, whose whole core relaxes, by 0.29 eV for S (6%; 6 molecules; 0.05 eV in the final-state part alone), 0.03 eV for O (2%; 8 molecules; 0.05 eV in the final-state part alone), 0.05 eV for C (1%; 10 molecules; 0.03 eV in the final-state part alone), 0.04 eV for N (1%; 8 molecules; 0.02 eV in the final-state part alone) and 0.09 eV for Ti (3%; 3 molecules; 0.10 eV in the final-state part alone). In tests on Al, Cu or Ru, a line moved by 0.02 eV on average and 0.07 at most with the holes twice as far apart, at the same coverage (6 holes, in PBEsol); by 0.01 eV on average and 0.02 at most with a finer k-mesh (6 holes, in PBEsol); by 0.04 eV on average and 0.14 at most with a cutoff of 600 eV and exact projectors (6 holes, in r²SCAN). At the top of a tall species the holes' distance moved one by 0.11 eV. No thicker slab of a metal was tested. No shift of a surface species from a free molecule was checked against measurements, and such a one also has the error of the face's vacuum level. The lines are for this coverage, and include the field of the species in the other cells. In three PBEsol tests outside metals, a quarter of the coverage moved a line by 0.14 to 0.37 eV, or 14 to 27% of the species' change to the vacuum level. A line also depends on its structure: bonds 0.02 Å shorter moved one molecule's Hf 4f by 0.22 eV.", "substrate": {"about": "Its own lines are of a hole in a supercell of 128 atoms of the bulk crystal, at the slab's calculated lattice. The scales' crystals have lattices of their own, so even a pure metal's line can differ a little from the one that sets its scale.", "binding_energy_eV": {"Ti 2p3/2": {"r²SCAN": 454.73, "RPBE": 454.75, "PBEsol": 454.76}, "N 1s": {"r²SCAN": 397.22, "RPBE": 397.22, "PBEsol": 397.43}}, "clean_face's_work_function_eV": {"r²SCAN": 2.43, "RPBE": 2.39, "PBEsol": 2.54}, "work_function_with_the_species_in_r²SCAN_eV": 3.87}, "lines": [{"line": "S 2p3/2", "atom": "S1", "which_is": "S in CH3O3S (which has no bond to the surface), bonded to 3 O and C", "atoms_like_it_with_itself": 1, "bond_lengths_ang": {"O": [1.47, 1.47, 1.47], "C": [1.77]}, "height_over_the_clean_face's_outermost_heavy_atom_ang": 3.1, "doubt": "With a hole in every cell the work function is under 2 eV, so the species probably draws too many electrons. In one such test, putting the holes twice as far apart cut those by 30%, and the line by 0.11 eV.", "binding_energy_eV": {"r²SCAN": 168.0, "RPBE": 167.72, "PBEsol": 167.62}, "shifts": [{"from": "free MeSO3H's S bonded to 3 O and C", "eV": {"r²SCAN": -4.44, "RPBE": -4.42, "PBEsol": -4.38}, "initial-state_part_in_r²SCAN_eV": -2.86, "final-state_part_in_r²SCAN_eV": -1.58}], "in_r²SCAN": {"bader_charge_without_and_with_the_hole_e": [3.24, 2.39], "species'_gain_of_bader_electrons_with_the_hole": 0.18, "correction_for_the_hole's_images_already_included_eV": -0.36}}, {"line": "O 1s", "atom": "O2", "which_is": "O in CH3O3S (which has no bond to the surface), bonded to S", "atoms_like_it_with_itself": 3, "bond_lengths_ang": {"S": [1.47]}, "hydrogen_bonds": ["accepted from N, 1.95 Å from the H"], "height_over_the_clean_face's_outermost_heavy_atom_ang": 2.7, "doubt": "With a hole in every cell the work function is under 2 eV, so the species probably draws too many electrons. In one such test, putting the holes twice as far apart cut those by 30%, and the line by 0.11 eV.", "binding_energy_eV": {"r²SCAN": 531.45, "RPBE": 531.39, "PBEsol": 531.5}, "shifts": [{"from": "free MeSO3H's O bonded to S", "eV": {"r²SCAN": -4.56, "RPBE": -4.55, "PBEsol": -4.48}, "initial-state_part_in_r²SCAN_eV": -2.72, "final-state_part_in_r²SCAN_eV": -1.84}], "in_r²SCAN": {"bader_charge_without_and_with_the_hole_e": [-1.38, -0.77], "species'_gain_of_bader_electrons_with_the_hole": 0.14, "correction_for_the_hole's_images_already_included_eV": -0.38}}, {"line": "C 1s", "atom": "C3", "which_is": "C in CH3O3S (which has no bond to the surface), bonded to 3 H and S", "atoms_like_it_with_itself": 1, "bond_lengths_ang": {"H": [1.09, 1.09, 1.09], "S": [1.77]}, "height_over_the_clean_face's_outermost_heavy_atom_ang": 4.8, "doubt": "With a hole in every cell the work function is under 2 eV, so the species probably draws too many electrons. In one such test, putting the holes twice as far apart cut those by 30%, and the line by 0.11 eV. The hole draws much of an electron from the slab, although its species has no bond to the surface. That state may be weak in a spectrum, whose main line would then lie higher.", "binding_energy_eV": {"r²SCAN": 286.25, "RPBE": 285.98, "PBEsol": 286.1}, "shifts": [{"from": "free MeSO3H's C bonded to 3 H and S", "eV": {"r²SCAN": -3.44, "RPBE": -3.64, "PBEsol": -3.46}, "initial-state_part_in_r²SCAN_eV": -2.57, "final-state_part_in_r²SCAN_eV": -0.87}], "in_r²SCAN": {"bader_charge_without_and_with_the_hole_e": [-0.15, -1.27], "species'_gain_of_bader_electrons_with_the_hole": 0.48, "correction_for_the_hole's_images_already_included_eV": -0.18}}, {"line": "N 1s", "atom": "N4", "which_is": "surface N bonded to 2 H and 3 Ti", "atoms_like_it_with_itself": 1, "bond_lengths_ang": {"H": [1.03, 1.03], "Ti": [2.09, 2.2, 2.2]}, "hydrogen_bonds": ["donated to O, 1.95 Å from the H", "donated to O, 1.95 Å from the H"], "height_over_the_clean_face's_outermost_heavy_atom_ang": 0.1, "binding_energy_eV": {"r²SCAN": 397.69, "RPBE": 397.59, "PBEsol": 397.69}, "shifts": [{"from": "the substrate's own line", "eV": {"r²SCAN": 0.47, "RPBE": 0.37, "PBEsol": 0.26}, "initial-state_part_in_r²SCAN_eV": -0.62, "final-state_part_in_r²SCAN_eV": 1.09}], "in_r²SCAN": {"bader_charge_without_and_with_the_hole_e": [-1.54, -1.4], "correction_for_the_hole's_images_already_included_eV": -0.02}}], "agreement_of_the_functionals": {"shifts_whose_sign_they_agree_on": 4, "shifts_whose_sign_they_disagree_on": 0, "their_mean_span": "0.13 eV, or 4% of the shifts' mean size"}, "clean_face's_top_atoms'_binding_energies_in_r²SCAN_eV": ["N bonded to H and 3 Ti, 0.0 Å deep: 396.56", "N bonded to 6 Ti, 2.3 Å deep: 397.12"], "structure": {"about": "In Å, with z along the outward normal. The atoms with lines are numbered, and the rest of the species and the slab's nearest atoms follow.", "cell_ang": [[10.347, 0.0, 0.0], [-5.174, 8.961, 0.0], [0.0, 0.0, 25.0]], "atoms": ["S1 0.00 0.00 0.00", "O2 -0.72 -1.22 -0.40", "C3 0.00 0.01 1.77", "N4 0.62 -1.12 -2.92", "O -0.69 1.22 -0.42", "O 1.41 -0.02 -0.40", "H -1.03 0.03 2.11", "H 0.53 0.90 2.11", "H 0.50 -0.89 2.12", "H 1.25 -0.68 -2.23", "H -0.08 -1.44 -2.23", "Ti 1.46 -2.58 -4.16", "H 0.45 1.83 -2.07", "H -1.85 0.49 -2.07", "Ti -1.18 -1.03 -4.18", "Ti 1.45 0.49 -4.18", "H 3.05 0.48 -2.05", "H -1.99 -2.44 -2.05", "N 3.17 -2.55 -3.06", "N 0.58 -4.04 -3.06", "H -1.95 3.32 -2.05", "N 2.30 -1.06 -5.36", "N -0.27 -2.54 -5.36", "N -1.99 -2.53 -3.06", "N 3.15 0.44 -3.06", "H 3.11 -2.53 -2.05", "H 0.59 -3.99 -2.05", "N 0.58 1.93 -3.08", "N -0.28 0.44 -5.38", "N -2.00 0.44 -3.08"]}, "run_times": ["the ground state of a slab in VASP, in PBEsol and then RPBE and then r²SCAN (129 atoms): 2,680 s on 16 vCPUs (Intel Xeon).", "a core hole of a slab in VASP, in PBEsol and then RPBE and then r²SCAN, 4 runs (129 atoms): 3,068 to 4,476 s each on 16 vCPUs (Intel Xeon)."]}